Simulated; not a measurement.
{"formula": "Ag3Zn7Ga2", "space_group": "P2/m", "property": "orbital make-up of the electronic states", "method": {"name": "r²SCAN, with Löwdin's projections of the states", "program": "our DFT code", "known_error": "In our tests on 61 crystals, our DFT code and VASP agreed within 0.05 eV on a centre and 1 point on a share nine times in ten, but another choice of orbitals often changes a share by 10 to 60% of itself, and typically moves a centre by 0.1 eV, or by 0.3 for an early metal's d and 0.7 for a metal's p."}, "notes": ["Our DFT code projects the states on free atoms' orbitals, made orthogonal by Löwdin's method, and our own script averages over energy, so counts and shares are approximate.", "A shell's centre is the mean energy of the middle 80% of its filled states, over all its element's atoms, and its marks are the means around their 10% and 90% points. Its count includes its share of the bonds, so a formally empty shell has one too.", "In our tests against measurement (in arXiv:1505.05245 and arXiv:2007.11150), r²SCAN put the d states of Zn and Cd 1.6 to 3.2 eV too high.", "Energies are from the Fermi level, and states are counted down to −12 eV, or −17 for Zn 3d, Ga 4s and Ga 4p. A shell may have gaps between its marks, so its centre is a mean and needn't be a level. Weight in a distant band can pull a mark far out, and the centre too.", "Densities of states are of both spins, and are converged to about 5%, except beside narrow peaks and in dips. Those at the Fermi level are averaged over about 0.1 eV, so beside a steep edge they take in its tail."], "caution": "Some of these results are doubtful; see the notes after them.", "values": {"filled_shells": {"Ag 4d": {"electrons_per_atom": 9.8, "centre_eV": -5.37, "lower_mark_eV": -6.8, "upper_mark_eV": -4.2}, "Zn 3d": {"electrons_per_atom": 10.0, "centre_eV": -7.94, "lower_mark_eV": -8.5, "upper_mark_eV": -7.3}, "Ga 4s": {"electrons_per_atom": 1.5, "centre_eV": -6.42, "lower_mark_eV": -9.8, "upper_mark_eV": -1.6}, "Ga 4p": {"electrons_per_atom": 2.9, "centre_eV": -3.65, "lower_mark_eV": -8.1, "upper_mark_eV": -0.7}}, "states_at_the_fermi_level_per_eV_per_atom": 0.24, "mean_states_per_eV_per_atom_in_ranges_from_the_fermi_level": {"−1.5 to 0 eV": 0.27, "−0.3 to 0 eV": 0.24, "0 to 0.3 eV": 0.25, "0 to 1.5 eV": 0.27}, "shares_at_the_fermi_level_percent": {"Ga 4p": 25, "Ga 4s": 6, "Ag 4d": 4, "Zn 3d": 2, "the rest": 63}, "states_at_the_fermi_level_per_eV_per_atom_of_its_element": {"Ag 4d": 0.043, "Zn 3d": 0.006, "Ga 4s": 0.084, "Ga 4p": 0.36}}, "structure": {"cell": {"a": 4.489, "b": 2.789, "c": 15.492, "beta": 97.25}, "sites": [["Ag", "1a", 0, 0, 0], ["Ag", "2n", 0.314, 0.5, 0.6171], ["Zn", "1e", 0.5, 0.5, 0], ["Zn", "2m", 0.2304, 0, 0.4584], ["Zn", "2m", 0.4187, 0, 0.1507], ["Zn", "2n", 0.0953, 0.5, 0.8454], ["Ga", "2m", 0.1297, 0, 0.2941]], "relaxed_in": "r²SCAN", "starting_structure": "a calculated one from the Alexandria database"}, "ground_state": {"method": "r²SCAN", "program": "our DFT code", "energy_above_hull_meV_per_atom": 97, "magnetic_order": "none"}, "notes_on_the_results": {"notes": ["Within 1.5 eV of the Fermi level the density of states, per eV and atom and averaged over about 0.1 eV, is highest (0.31) at −1.00 eV. Within 1.5 eV of the Fermi level it is lowest (0.23) at −0.10 eV.", "The rest of the states lies in shells that aren't named, such as most elements' outer s, or in no orbital, as between the atoms. At the Fermi level it is so large that the named shells are a poor description. Most metals' empty p shells aren't projected on, so their neighbours' counts and shares take in part of that weight."]}, "run_times": {"this_property": ["Our DFT code, r²SCAN single point with density of states (12 atoms, 312 k-points, 1,725-point k-mesh for the density of states): 34 s on 16 vCPUs (AMD EPYC)."]}}